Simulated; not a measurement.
{"formula": "Y3Cr8Al28", "space_group": "C2/m", "property": "orbital make-up of the electronic states", "method": {"name": "r²SCAN, with Löwdin's projections of the states", "program": "our DFT code", "known_error": "In our tests on 61 crystals, our DFT code and VASP agreed within 0.05 eV on a centre and 1 point on a share nine times in ten, but another choice of orbitals often changes a share by 10 to 60% of itself, and typically moves a centre by 0.1 eV, or by 0.3 for an early metal's d and 0.7 for a metal's p."}, "notes": ["Our DFT code projects the states on free atoms' orbitals, made orthogonal by Löwdin's method, and our own script averages over energy, so counts and shares are approximate.", "A shell's centre is the mean energy of the middle 80% of its filled states, over all its element's atoms, and its marks are the means around their 10% and 90% points. Its count includes its share of the bonds, so a formally empty shell has one too.", "Energies are from the Fermi level, and states are counted down to −17 eV. A shell may have gaps between its marks, so its centre is a mean and needn't be a level. Weight in a distant band can pull a mark far out, and the centre too.", "Densities of states are of both spins, and are converged to about 5%, except beside narrow peaks and in dips. Those at the Fermi level are averaged over about 0.1 eV, so beside a steep edge they take in its tail.", "The rest of the states lies in shells that aren't named, such as most elements' outer s, or in no orbital, as between the atoms. Most metals' empty p shells aren't projected on, so their neighbours' counts and shares take in part of that weight.", "The d shell of Y is wide enough to take in part of the neighbours' states, so its weight in the filled states and at the Fermi level can be too high.", "The remaining notes are on the crystal's structure and ground state.", "r²SCAN puts the magnetic metals Cr, Fe and Co too low in energy beside many of their compounds, so one that has been made can seem unstable, most of all where that element is among its competing phases.", "r²SCAN can give a metal moments that are too large, or that the real one lacks, and can choose the wrong order."], "structure": {"cell": {"a": 5.197, "b": 12.822, "c": 19.231, "beta": 96.9}, "sites": [["Y", "2a", 0, 0, 0], ["Y", "4i", 0.3274, 0, 0.6634], ["Cr", "4e", 0.25, 0.25, 0], ["Cr", "4i", 0.3346, 0, 0.1662], ["Cr", "8j", 0.0817, 0.248, 0.6682], ["Al", "2c", 0, 0, 0.5], ["Al", "2d", 0, 0.5, 0.5], ["Al", "4i", 0.1652, 0, 0.8332], ["Al", "8j", 0.0314, 0.3869, 0.0737], ["Al", "8j", 0.0654, 0.1766, 0.1156], ["Al", "8j", 0.1052, 0.3235, 0.2178], ["Al", "8j", 0.1413, 0.1127, 0.2595], ["Al", "8j", 0.2039, 0.1118, 0.4032], ["Al", "8j", 0.2214, 0.3184, 0.4467]], "relaxed_in": "r²SCAN", "starting_structure": "a calculated one from the Materials Project"}, "values": {"filled_shells": {"Y 4d": {"electrons_per_atom": 2.2, "centre_eV": -2.56, "lower_mark_eV": -6.2, "upper_mark_eV": -0.5}, "Cr 3d": {"electrons_per_atom": 5.2, "centre_eV": -2.29, "lower_mark_eV": -4.3, "upper_mark_eV": -0.8}, "Al 3p": {"electrons_per_atom": 2.2, "centre_eV": -3.98, "lower_mark_eV": -8.2, "upper_mark_eV": -1.0}}, "states_at_the_fermi_level_per_eV_per_atom": 0.36, "mean_states_per_eV_per_atom_in_ranges_from_the_fermi_level": {"−1.5 to 0 eV": 0.41, "−0.3 to 0 eV": 0.35, "0 to 0.3 eV": 0.42, "0 to 1.5 eV": 0.59}, "shares_at_the_fermi_level_percent": {"Cr 3d": 38, "Al 3p": 34, "Y 4d": 10, "the rest": 19}, "states_at_the_fermi_level_per_eV_per_atom_of_its_element": {"Y 4d": 0.48, "Cr 3d": 0.66, "Al 3p": 0.17}}, "ground_state": {"method": "r²SCAN", "program": "our DFT code", "energy_above_hull_meV_per_atom": 53, "magnetic_order": "antiferromagnetic"}, "notes_on_the_results": {"notes": ["Within 1.5 eV of the Fermi level the density of states, per eV and atom and averaged over about 0.1 eV, is highest (0.73) at +1.35 eV. Within 1.5 eV of the Fermi level it is lowest (0.34) at −0.10 eV."]}, "run_times": {"this_property": ["Our DFT code, r²SCAN single point with density of states (78 atoms, 63 k-points, 260-point k-mesh for the density of states, spin-polarised): 12 min on 16 vCPUs (AMD EPYC)."]}}